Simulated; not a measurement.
{"formula": "C8H8Br2N2OSTe", "space_group": "P-1", "property": "relaxed structure and formation energy", "method": {"name": "r²SCAN+rVV10", "program": "dft", "known_error": "On molecular and organic crystals with hydrogen in our tests, none with a Hubbard U, it put 14 formation energies 0.1 eV per atom below their measured enthalpies, and made volumes 5% too small, on average. Its competing phases and elements may have used any of our builds. Put on one zero, their energies agreed within 0.13 meV per atom in nine of ten, but about one magnetic run in fifty ended in another state."}, "notes": ["The values with spin–orbit coupling rest on a further run, with no atom moved. All the others leave it out.", "The hull is built from a list of measured and predicted phases of these elements, in the same method. Most of those were relaxed by a learned potential and then loosely by DFT, which in a few left the potential's cell as it was.", "The formation energy leaves out zero-point energy, which matters with so much hydrogen.", "The cohesive energy is relative to free atoms, and not to free molecules.", "An organic compound can lie far above the hull and still keep, since its bonds change only over high barriers.", "The groups are judged by their atoms' distances, and leave out bonds to metals.", "A label such as C1 counts that element's sites, in the structure's order.", "Our list of phases has no other structure of this formula, so none was compared."], "caution": "Some of these results are doubtful; see the notes after them.", "structure": {"cell": {"a": 6.798, "b": 8.319, "c": 11.778, "alpha": 100.67, "beta": 104.87, "gamma": 109.59}, "sites": [["C", "2i", 0.0953, 0.2676, 0.3933], ["C", "2i", 0.0944, 0.342, 0.2941], ["C", "2i", 0.1962, 0.3753, 0.5118], ["C", "2i", 0.1922, 0.5217, 0.3146], ["C", "2i", 0.2092, 0.1261, 0.9008], ["C", "2i", 0.2989, 0.6426, 0.4364], ["C", "2i", 0.3027, 0.5659, 0.5406], ["C", "2i", 0.387, 0.6835, 0.927], ["H", "2i", 0.0154, 0.2537, 0.2008], ["H", "2i", 0.015, 0.1241, 0.374], ["H", "2i", 0.0324, 0.046, 0.8774], ["H", "2i", 0.228, 0.2457, 0.8714], ["H", "2i", 0.2935, 0.0521, 0.861], ["H", "2i", 0.2871, 0.627, 0.8297], ["H", "2i", 0.3364, 0.7787, 0.9761], ["H", "2i", 0.3827, 0.5775, 0.9699], ["O", "2i", 0.3287, 0.0316, 0.1015], ["N", "2i", 0.3941, 0.8174, 0.4639], ["N", "2i", 0.4015, 0.6757, 0.6527], ["Te", "2i", 0.4785, 0.0729, 0.3534], ["S", "2i", 0.3338, 0.1985, 0.0655], ["Br", "2i", 0.1846, 0.6126, 0.1782], ["Br", "2i", 0.1974, 0.273, 0.6423]], "relaxed_in": "r²SCAN+rVV10", "before_relaxation": {"source": "a measured one from the Crystallography Open Database", "space_group": "P-1", "cell": {"a": 6.905, "b": 8.431, "c": 11.932, "alpha": 100.12, "beta": 104.35, "gamma": 109.82}, "sites": [["C", "2i", 0.1007, 0.271, 0.397], ["C", "2i", 0.101, 0.3487, 0.2992], ["C", "2i", 0.1961, 0.3765, 0.5129], ["C", "2i", 0.1976, 0.5254, 0.3182], ["C", "2i", 0.2166, 0.1254, 0.9042], ["C", "2i", 0.2998, 0.6437, 0.439], ["C", "2i", 0.3027, 0.566, 0.5405], ["C", "2i", 0.3869, 0.6873, 0.9292], ["H", "2i", 0.0317, 0.2742, 0.2187], ["H", "2i", 0.0344, 0.1469, 0.381], ["H", "2i", 0.0592, 0.0582, 0.8824], ["H", "2i", 0.2423, 0.2267, 0.8716], ["H", "2i", 0.2817, 0.0501, 0.8706], ["H", "2i", 0.2912, 0.6349, 0.8449], ["H", "2i", 0.3399, 0.7712, 0.9704], ["H", "2i", 0.379, 0.5945, 0.9694], ["O", "2i", 0.3303, 0.0375, 0.1038], ["N", "2i", 0.3942, 0.8168, 0.4657], ["N", "2i", 0.3983, 0.6713, 0.6508], ["Te", "2i", 0.4822, 0.0794, 0.355], ["S", "2i", 0.3381, 0.2008, 0.0653], ["Br", "2i", 0.1917, 0.6198, 0.1854], ["Br", "2i", 0.195, 0.2735, 0.6414]]}}, "values": {"formation_energy_eV_per_atom": -0.007, "energy_above_hull_meV_per_atom": 396, "cohesive_energy_eV_per_atom": 4.41, "band_gap_eV": 1.64, "gap_is_direct": false, "least_direct_gap_eV": 1.84, "density_g_per_cm3": 2.68, "volume_Å3_per_atom": 12.58, "magnetic_order": "none", "formation_energy_with_spin_orbit_eV_per_atom": -0.006, "band_gap_with_spin_orbit_eV": 1.63, "least_direct_gap_with_spin_orbit_eV": 1.83, "covalent_groups_of_non_metals_per_formula_unit": {"C6H2Br2N2Te": 1, "C2H6OS": 1}, "dimensions_of_bonding": 0, "is_polar": false, "nearest_neighbours_Å": {"C–H": 1.08, "C–N": 1.31, "C–C": 1.36, "O–S": 1.52, "C–Br": 1.89, "N–Te": 2.0}, "neighbours": {"C1 and C2": "1 H at 1.08 Å and 2 C at 1.36 to 1.42 Å (C–C–C 120 to 121°)", "C3 and C4": "2 C at 1.36 to 1.43 Å (121 to 122° apart) and 1 Br at 1.89 Å", "C5 and C8": "3 H at 1.09 Å and 1 S at 1.79 to 1.80 Å", "C6 and C7": "1 N at 1.31 Å and 2 C at 1.43 to 1.48 Å", "H1, H2, H3, H4, H5, H6, H7 and H8": "1 C at 1.08 to 1.09 Å", "O": "1 S at 1.52 Å", "N1 and N2": "1 C at 1.31 Å and 1 Te at 2.00 Å (C–N–Te 110°)", "Te": "2 N at 2.00 Å (85° apart)", "S": "1 O at 1.52 Å and 2 C at 1.79 and 1.80 Å", "Br1 and Br2": "1 C at 1.89 Å"}, "lowest_mixture_of_other_formulas": [{"formula": "NH4Br", "space_group": "P-43m", "share_of_atoms": 0.522, "formation_energy_eV_per_atom": -0.6, "structure_is_from": "the Materials Project"}, {"formula": "C", "share_of_atoms": 0.326}, {"formula": "CO2", "space_group": "Pa-3", "share_of_atoms": 0.065, "formation_energy_eV_per_atom": -1.384, "structure_is_from": "the Materials Project"}, {"formula": "S", "share_of_atoms": 0.043}, {"formula": "Te", "share_of_atoms": 0.043}], "energy_above_that_mixture_meV_per_atom": 396}, "measured": ["Measured at 173 K: a = 6.905 Å, b = 8.431 Å, c = 11.932 Å, α = 100.12°, β = 104.35° and γ = 109.82° (Cozzolino et al., Crystal Growth & Design, 2006; COD 4504523). The relaxed volume is 4.6% smaller. In the measured cell, the relaxed fractional coordinates put every atom but H within 0.09 Å of its measured place, and every H within 0.23 Å. A measured place of H is often rough, above all where it was found with X-rays, which hardly see H and put it too near the atom that it is bonded to.", "Measured: volume 13.19 Å³/atom (173 K, diffraction)."], "notes_on_the_results": {"notes": ["DFT reaches this structure both by itself and after a learned potential has taken the relaxation's first steps. No distortion of lower symmetry was looked for, except any that an order of spins or orbitals brings, so the crystal may be unstable against one.", "The strongest bonds, judged by their lengths, form separate C₆H₂N₂TeBr₂ and C₂H₆OS groups, and the shortest contact between those is H–O at 2.36 Å. That joins two of one kind of part, and not parts of different kinds. Between atoms other than H it is N–Te at 2.67 Å.", "The formation energy is relative to graphite, H₂ molecules, O₂ molecules, N₂ molecules, trigonal Te, orthorhombic S₈ and solid Br₂.", "No moments survive from a start with parallel spins.", "The band gap is indirect, from the zone-boundary point k = (0, 0.5, −0.5) to the zone-boundary point k = (−0.5, 0.5, 0.5). The least direct gap lies at the zone-boundary point k = (−0.5, 0.5, 0.5). Here k is in the reciprocal axes of the conventional cell.", "In our tests on crystals of molecules, so narrow a gap in r²SCAN+rVV10 was typically 25 to 40% narrower than HSE06's, which may itself be too narrow."]}, "run_times": {"relaxation_and_ground_state": ["The learned potential PET-MAD, first guess at the structure, which DFT may not use (46 atoms): 24 s on 4 vCPUs (Intel Xeon).", "r²SCAN+rVV10 single point, 3 runs (46 atoms): from 7 s (12 k-points) to 13 s (18 k-points, spin-polarised) on 16 vCPUs (AMD EPYC), summing to 32 s.", "r²SCAN+rVV10 relaxation, 5 runs (46 atoms): from 11 s (18 k-points, 2 steps) to 37 s (18 k-points, 15 steps) on 16 vCPUs (AMD EPYC), summing to 1.8 min.", "r²SCAN+rVV10 single point with band energies, 2 runs (46 atoms, 18 k-points): 19 s (bands at 85 k-points) and 19 s (bands at 61 k-points) on 16 vCPUs (AMD EPYC).", "r²SCAN+rVV10+SOC single point with band energies (46 atoms, 12 k-points, bands at 13 k-points): 18 s on 16 vCPUs (AMD EPYC).", "Together these used 54 vCPU-minutes."]}}